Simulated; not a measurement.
{"formula": "RbNaTeF6", "space_group": "P312", "property": "orbital make-up of the electronic states", "method": {"name": "r²SCAN, with Löwdin's projections of the states", "program": "our DFT code", "known_error": "In our tests on 61 crystals, our DFT code and VASP agreed within 0.05 eV on a centre and 1 point on a share nine times in ten, but another choice of orbitals often changes a share by 10 to 60% of itself, and typically moves a centre by 0.1 eV, or by 0.3 for an early metal's d and 0.7 for a metal's p."}, "notes": ["Our DFT code projects the states on free atoms' orbitals, made orthogonal by Löwdin's method, and our own script averages over energy, so counts and shares are approximate.", "A shell's centre is the mean energy of the middle 80% of its filled states, over all its element's atoms, and its marks are the means around their 10% and 90% points. Its count includes its share of the bonds, so a formally empty shell has one too.", "What a shell has below the lowest energy that is counted, as in the 2s bands of N, O and F, is left out, so its count can be short.", "Energies are from the valence-band top, and states are counted down to −12 eV, or −17 for Rb 4p and Te 5s. A shell may have gaps between its marks, so its centre is a mean and needn't be a level. Weight in a distant band can pull a mark far out, and the centre too.", "The shares of the highest filled and the lowest empty state are means over any states that are degenerate with them. Those within 0.3 eV can differ, since a flatter band nearby can outweigh that state.", "The rest of the states lies in shells that aren't named, such as most elements' outer s, or in no orbital, as between the atoms. Most metals' empty p shells aren't projected on, so their neighbours' counts and shares take in part of that weight.", "These states are calculated without spin–orbit coupling, which would split Rb 4p and Te 5p.", "The remaining notes are on the crystal's structure and ground state.", "The gap of a halide in r²SCAN is typically 25 to 35% too narrow, by our tests.", "With spin–orbit coupling a gap in r²SCAN is usually too narrow, so it needn't be nearer the real one than the gap without."], "structure": {"cell": {"a": 5.921, "c": 5.852}, "sites": [["Rb", "1a", 0, 0, 0], ["Na", "1d", "1/3", "2/3", 0.5], ["Te", "1f", "2/3", "1/3", 0.5], ["F", "6l", 0.3882, 0.0277, 0.6973]], "relaxed_in": "r²SCAN", "starting_structure": "a calculated one from the Alexandria database"}, "values": {"filled_shells": {"Rb 4p": {"electrons_per_atom": 6.0, "centre_eV": -8.66, "lower_mark_eV": -8.7, "upper_mark_eV": -8.5}, "Te 5s": {"electrons_per_atom": 1.8, "centre_eV": -7.94, "lower_mark_eV": -11.0, "upper_mark_eV": 0.0}, "Te 5p": {"electrons_per_atom": 1.4, "centre_eV": -5.84, "lower_mark_eV": -5.9, "upper_mark_eV": -5.7}, "F 2p": {"electrons_per_atom": 5.7, "centre_eV": -3.64, "lower_mark_eV": -5.6, "upper_mark_eV": -2.6}}, "shares_within_0.3_eV_of_the_valence_band_top_percent": {"F 2p": 67, "Te 5s": 28, "the rest": 4}, "shares_within_0.3_eV_of_the_conduction_band_bottom_percent": {"Te 5p": 59, "F 2p": 22, "the rest": 19}, "shares_of_the_highest_filled_state_percent": {"F 2p": 68, "Te 5s": 30, "the rest": 2}, "shares_of_the_lowest_empty_state_percent": {"Te 5p": 53, "F 2p": 20, "the rest": 26}}, "ground_state": {"method": "r²SCAN", "program": "our DFT code", "energy_above_hull_meV_per_atom": 99, "magnetic_order": "none"}, "notes_on_the_results": {"notes": ["The highest energy at which Rb 4p holds most of the states is −8.57 eV, and the next band begins 2.60 eV above that."]}, "run_times": {"this_property": ["Our DFT code, r²SCAN single point with density of states (9 atoms, 5×5×5 k-mesh, 1,210-point k-mesh for the density of states): 15 s on 16 vCPUs (Intel Xeon)."]}}